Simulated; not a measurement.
{"formula": "C13H17BCl2N2", "space_group": "Cc", "property": "Bader charges", "method": {"name": "r²SCAN+rVV10, with Bader's analysis of the density", "program": "our DFT code", "known_error": "In our tests on over 100 crystals, our DFT code's and VASP's mean charges of an element differed by 0.01 e in the median, and by about 0.3 e at most, in perchlorates, where our DFT code's match a calculation with all the electrons."}, "notes": ["Sites are numbered by element in the order of the structure's list, and are given only where an element's atoms differ by 0.05 e or more.", "A Bader charge is not an oxidation state: in a salt it's usually smaller, and in an alloy it also counts how the atoms share the space.", "Our own script averages the atoms' charges, and gives any maximum of the density on a bond between two like atoms of a non-metal or metalloid to those atoms.", "The remaining notes are on the crystal's structure and ground state.", "In a crystal of molecules, the gap in r²SCAN+rVV10 was typically 35 to 45% narrower than by G₀W₀ in our tests."], "structure": {"cell": {"a": 14.963, "b": 7.358, "c": 13.061, "beta": 109.73}, "sites": [["C", "4a", 0, 0.0086, 0], ["C", "4a", 0.0026, 0.1334, 0.6966], ["C", "4a", 0.0186, 0.478, 0.971], ["C", "4a", 0.0774, 0.0404, 0.0939], ["C", "4a", 0.0804, 0.0279, 0.695], ["C", "4a", 0.091, 0.3931, 0.4619], ["C", "4a", 0.1518, 0.1744, 0.3839], ["C", "4a", 0.1777, 0.3478, 0.5337], ["C", "4a", 0.229, 0.4138, 0.645], ["C", "4a", 0.3081, 0.1401, 0.5351], ["C", "4a", 0.4229, 0.4077, 0.0042], ["C", "4a", 0.4249, 0.335, 0.1034], ["C", "4a", 0.4923, 0.1925, 0.7754], ["H", "4a", 0.0006, 0.2342, 0.2073], ["H", "4a", 0.0099, 0.363, 0.9156], ["H", "4a", 0.0029, 0.1922, 0.7728], ["H", "4a", 0.0393, 0.4242, 0.0533], ["H", "4a", 0.1366, 0.1194, 0.0877], ["H", "4a", 0.1904, 0.4745, 0.1656], ["H", "4a", 0.2368, 0.3061, 0.7052], ["H", "4a", 0.2997, 0.464, 0.6526], ["H", "4a", 0.3153, 0.0987, 0.6176], ["H", "4a", 0.3175, 0.0232, 0.4897], ["H", "4a", 0.3607, 0.2437, 0.5364], ["H", "4a", 0.3619, 0.3843, 0.9316], ["H", "4a", 0.3655, 0.2545, 0.1079], ["H", "4a", 0.4306, 0.2444, 0.7929], ["H", "4a", 0.4496, 0.0438, 0.952], ["H", "4a", 0.4814, 0.0484, 0.7556], ["H", "4a", 0.5004, 0.4374, 0.423], ["B", "4a", 0.1661, 0.0151, 0.3054], ["N", "4a", 0.0773, 0.2874, 0.3702], ["N", "4a", 0.2136, 0.2147, 0.4838], ["Cl", "4a", 0.1907, 0.2036, 0.8912], ["Cl", "4a", 0.2785, 0.0791, 0.2747]], "relaxed_in": "r²SCAN+rVV10", "starting_structure": "a measured one from the Crystallography Open Database"}, "values": {"mean_charges_e": {"C": 0.09, "H": 0.05, "B": 2.02, "N": -1.32, "Cl": -0.71}, "charges_of_unlike_sites_e": {"C1": -0.05, "C2": -0.06, "C3": 0.02, "C4": -0.07, "C5": -0.59, "C6": 0.41, "C7": 0.54, "C8": 0.42, "C9": 0.0, "C10": 0.31, "C11": -0.06, "C12": -0.06, "C13": 0.32, "H1": 0.09, "H2": 0.04, "H3": 0.03, "H4": 0.04, "H5": 0.06, "H6": 0.04, "H7": 0.06, "H8": 0.04, "H9": 0.07, "H10": 0.09, "H11": 0.06, "H12": 0.06, "H13": 0.05, "H14": 0.06, "H15": 0.05, "H16": 0.06, "H17": 0.03}, "mean_basin_volumes_Å3": {"C": 10.2, "H": 6.4, "B": 2.5, "N": 11.1, "Cl": 31.2}}, "ground_state": {"method": "r²SCAN+rVV10", "program": "our DFT code", "energy_above_hull_meV_per_atom": 176, "magnetic_order": "none"}, "notes_on_the_results": {"notes": ["The basins leave out 3% of the cell, where the density is under 0.001 electrons per bohr³."]}, "run_times": {"this_property": ["Our DFT code, r²SCAN+rVV10 single point with Bader charges (70 atoms, 64 k-points): 52 s on 16 vCPUs (Intel Xeon)."]}}